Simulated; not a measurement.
{"formula": "Y2MnTe4", "space_group": "Fd-3m", "property": "magnetic ordering temperature, exchange couplings and magnons", "method": {"name": "r²SCAN+rVV10 fit to collinear orders' energies, with a classical Monte Carlo", "program": "The DFT code and UppASD 6.0.2", "known_error": "On insulators in our tests, it came within a quarter of the measured ordering temperature for 8 of 17, and was mostly too high."}, "notes": ["The couplings are from the energies of collinear orders, with the relaxed crystal held. 8 runs were made, in cells of up to 28 atoms. The k-meshes have 25 to 64 points.", "The Curie–Weiss temperature is much rougher than an ordering temperature, and can have the wrong sign where couplings compete.", "With the same couplings, quantum spins S would have mean-field and Curie–Weiss temperatures (S + 1)/S times as large as these classical ones.", "For Cr, Mn, Fe and Ni, r²SCAN's couplings are about 1.2 to 2.2 times too strong (judging by Alaei et al., arXiv:2504.15764). Classical spins order too low, which partly hides that in the temperature.", "The values leave out spin–orbit coupling.", "The remaining notes are on the crystal's structure and ground state.", "Without a U, the gap in r²SCAN+rVV10 of a compound with moments on an open d shell can be several times too narrow.", "With spin–orbit coupling a gap in r²SCAN+rVV10 is usually too narrow, so it needn't be nearer the real one than the gap without.", "r²SCAN+rVV10 can choose the wrong magnetic order, or give one to a crystal that really has none."], "caution": "Some of these results are doubtful; see the notes after them.", "values": {"neel_temperature_K": null}, "structure": {"origin_choice": 2, "cell": {"a": 12.391}, "sites": [["Y", "16c", 0, 0, 0], ["Mn", "8b", 0.375, 0.375, 0.375], ["Te", "32e", 0.2476, 0.2476, 0.2476]], "relaxed_in": "r²SCAN+rVV10", "starting_structure": "a calculated one from the Alexandria database"}, "ground_state": {"method": "r²SCAN+rVV10", "program": "dft", "energy_above_hull_meV_per_atom": 28, "magnetic_order": "antiferromagnetic"}, "notes_on_the_results": {"notes": ["The fit is too poor for any of the figures below to be given as a value. Such a misfit comes from couplings of more than two spins, from orbitals that are filled differently in different orders, or from longer couplings than could be fitted.", "They are fitted to E = −Σ J e·e over pairs of unit vectors, so a positive J favours parallel spins. There are 2 couplings, out to 8.8 Å, which take in those of longer bonds. Of the couplings, 1 is too small to tell from none, and taken as none. The fit misses the energies by 0.87 meV per spin, where those energies span 5.1 meV per spin. The spins are Mn 5.0 μB, by the orders' net moments.", "The chief couplings in meV, each with the first atom's number of such neighbours and how their spins lie: Mn–Mn −0.55 (12 at 8.76 Å, 67% opposed).", "All of one atom's couplings add up to: Mn +2.22 meV. In such a sum each counts as positive where it favours this order. In the model, parallel spins lie 4.4 meV per spin above this order, with the structure held.", "In the model this order is stable against every small turn, so no spiral, canting or other order lies lower.", "In a classical Monte Carlo (UppASD) it orders at 2.7 K, against 8.6 K in mean field. In two directions or three the order has next to no stiffness against a slow twist, since its couplings are weak there, or cancel. The Monte Carlo's figure then rests on what little holds the order together, and on the shape of the sample that was simulated, so it isn't given as a value. Whether and where the real crystal orders would also depend on quantum fluctuations and on the anisotropy, which is left out. The Curie–Weiss temperature is −26 K for these classical spins.", "Magnons, by UppASD's linear spin-wave theory without anisotropy: their band is 1.8 meV wide, and long waves travel at 1.7 km/s in the fastest direction. The long waves' speed in the slowest direction couldn't be settled. But the long waves depend too much on distant couplings for that to be given as a value.", "The remaining notes are on the crystal's structure and ground state.", "The ground state's band edges weren't searched for again with spin–orbit coupling, so its gap with that may be too wide."]}, "run_times": {"this_property": ["r²SCAN+rVV10 single point, 6 runs (28 atoms, spin-polarised): from 15 s (25 k-points) to 34 s (36 k-points) on 16 vCPUs (AMD EPYC), summing to 2.2 min.", "r²SCAN+rVV10 single point, 2 runs (14 atoms, 4×4×4 k-mesh, spin-polarised): 20 to 29 s each on 4 vCPUs (AMD EPYC).", "UppASD, classical Heisenberg Monte Carlo temperature scan with the model's ground state and spin waves (4 spins and 24 couplings per cell, supercells of some thousands of spins): 23 s on 16 vCPUs (AMD EPYC).", "Together these used 45 vCPU-minutes."]}}